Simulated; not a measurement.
{"formula": "Pd4CuAl3", "space_group": "P4/mmm", "property": "plasma frequency and Fermi velocity", "method": {"name": "r²SCAN", "program": "The DFT code and BoltzTraP2 26.3.1", "known_error": "In our tests on 28 metals, its plasma frequencies missed the measured ones by 13% in the median and were mostly too high, most of all in the magnets Fe and FeSn, at 1.7 and 2.6 times the measured."}, "notes": ["BoltzTraP2 interpolated the bands from 1156 irreducible k-points. The sums over the Fermi surface are at 300 K, without spin–orbit coupling. The plasma frequency is Drude's, unscreened. All electrons are taken to have one mean free path λ, which isn't calculated. Correlations that make electrons heavier are left out."], "structure": {"cell": {"a": 3.039, "c": 12.047}, "sites": [["Pd", "2g", 0, 0, 0.1255], ["Pd", "2g", 0, 0, 0.3728], ["Cu", "1c", 0.5, 0.5, 0], ["Al", "1d", 0.5, 0.5, 0.5], ["Al", "2h", 0.5, 0.5, 0.2428]], "relaxed_in": "r²SCAN", "starting_structure": "a calculated one from the Alexandria database"}, "values": {"plasma_frequency_eV": 6.78, "rms_fermi_velocity_1e5_m_per_s": 8.82, "resistivity_times_mean_free_path_1e-16_ohm_m2": 9.85, "lowest_plasma_frequency_eV": 6.46, "highest_plasma_frequency_eV": 6.93, "resistivity_times_mean_free_path_along_best_axis_1e-16_ohm_m2": 9.2, "resistivity_times_mean_free_path_along_worst_axis_1e-16_ohm_m2": 11.5}, "ground_state": {"method": "r²SCAN", "program": "dft", "energy_above_hull_meV_per_atom": 31, "magnetic_order": "none"}, "notes_on_the_results": {"notes": ["The plasma frequency is 6.93 eV in the ab plane and 6.46 along c, with a root mean square of 6.78. On their own k-mesh, these sums have 0.31 states per eV and atom at the Fermi level.", "The resistivity times λ is 9.20 × 10⁻¹⁶ Ω m² in the ab plane and 11.5 along c, with a harmonic mean of 9.85."]}, "run_times": {"this_property": ["r²SCAN single point with band energies, 2 runs (8 atoms, 392 k-points): 14 s (bands at 84 k-points) and 18 s (bands at 180 k-points) on 4 vCPUs (AMD EPYC).", "r²SCAN single point with band energies, 5 runs (8 atoms, 392 k-points): from 10 s (bands at 320 k-points) to 16 s (bands at 1,156 k-points) on 16 vCPUs (AMD EPYC), summing to 63 s.", "BoltzTraP2, band interpolation and Boltzmann transport, 4 runs (8 atoms, 6 bands): from 10 s (84 irreducible k-points) to 21 s (1,156 irreducible k-points) on 4 vCPUs (AMD EPYC), summing to 59 s.", "Together these used 23 vCPU-minutes."]}}